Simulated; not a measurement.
{"formula": "PdCu3Au7", "space_group": "P3m1", "property": "plasma frequency and Fermi velocity", "method": {"name": "r²SCAN", "program": "The DFT code and BoltzTraP2 26.3.1", "known_error": "In our tests on 28 metals, its plasma frequencies missed the measured ones by 13% in the median and were mostly too high, most of all in the magnets Fe and FeSn, at 1.7 and 2.6 times the measured."}, "notes": ["BoltzTraP2 interpolated the bands from 6569 irreducible k-points. The sums over the Fermi surface are at 300 K, without spin–orbit coupling. The plasma frequency is Drude's, unscreened. All electrons are taken to have one mean free path λ, which isn't calculated. Correlations that make electrons heavier are left out."], "structure": {"cell": {"a": 5.661, "c": 6.599}, "sites": [["Pd", "1a", 0, 0, 0], ["Cu", "3d", 0.156, 0.844, 0.3172], ["Au", "1b", "1/3", "2/3", 0.6156], ["Au", "3d", 0.5012, 0.4988, 0.0152], ["Au", "3d", 0.8317, 0.1683, 0.6356]], "relaxed_in": "r²SCAN", "starting_structure": "a calculated one from the Alexandria database"}, "values": {"plasma_frequency_eV": 6.51, "rms_fermi_velocity_1e5_m_per_s": 9.2, "resistivity_times_mean_free_path_1e-16_ohm_m2": 11.4, "lowest_plasma_frequency_eV": 5.3, "highest_plasma_frequency_eV": 7.03, "resistivity_times_mean_free_path_along_best_axis_1e-16_ohm_m2": 9.96, "resistivity_times_mean_free_path_along_worst_axis_1e-16_ohm_m2": 15.9}, "ground_state": {"method": "r²SCAN", "program": "dft", "energy_above_hull_meV_per_atom": 78, "magnetic_order": "none"}, "notes_on_the_results": {"notes": ["The plasma frequency is 7.03 eV in the ab plane and 5.30 along c, with a root mean square of 6.51. On their own k-mesh, these sums have 0.32 states per eV and atom at the Fermi level.", "The resistivity times λ is 9.96 × 10⁻¹⁶ Ω m² in the ab plane and 15.9 along c, with a harmonic mean of 11.4."]}, "run_times": {"this_property": ["r²SCAN single point with band energies (11 atoms, 288 k-points, bands at 55 k-points): 67 s on 4 vCPUs (Intel Xeon).", "r²SCAN single point with band energies, 20 runs (11 atoms, 288 k-points): from 21 s (bands at 131 k-points) to 4.5 min (bands at 821 k-points) on 16 vCPUs (Intel Xeon), summing to 30 min.", "BoltzTraP2, band interpolation and Boltzmann transport, 5 runs (11 atoms, 5 bands): from 9 s (366 irreducible k-points) to 45 s (2,206 irreducible k-points) on 4 vCPUs (AMD EPYC), summing to 87 s.", "BoltzTraP2, band interpolation and Boltzmann transport (11 atoms, 5 bands, 6,569 irreducible k-points): 2.5 min on 32 vCPUs (Intel Xeon).", "Together these used 9.5 vCPU-hours."]}}